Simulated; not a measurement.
{"formula": "CsIn2Br4", "space_group": "C2", "property": "Bader charges", "method": {"name": "r²SCAN+rVV10, with Bader's analysis of the density", "program": "our DFT code", "known_error": "In our tests on over 100 crystals, our DFT code's and VASP's mean charges of an element differed by 0.01 e in the median, and by about 0.3 e at most, in perchlorates, where our DFT code's match a calculation with all the electrons."}, "notes": ["Sites are numbered by element in the order of the structure's list, and are given only where an element's atoms differ by 0.05 e or more.", "A Bader charge is not an oxidation state: in a salt it's usually smaller, and in an alloy it also counts how the atoms share the space.", "Our own script averages the atoms' charges, and gives any maximum of the density on a bond between two like atoms of a non-metal or metalloid to those atoms.", "The remaining notes are on the crystal's structure and ground state.", "The gap of a halide in r²SCAN+rVV10 is typically 25 to 35% too narrow, by our tests."], "values": {"mean_charges_e": {"Cs": 0.84, "In": 0.89, "Br": -0.66}, "charges_of_unlike_sites_e": {"In1": 1.54, "In2": 0.66, "In3": 0.68, "Br1": -0.69, "Br2": -0.66, "Br3": -0.64, "Br4": -0.64}, "mean_basin_volumes_Å3": {"Cs": 38.1, "In": 28.2, "Br": 39.2}}, "structure": {"cell": {"a": 13.225, "b": 10.837, "c": 9.232, "beta": 129.35}, "sites": [["Cs", "4c", 0.2247, 0, 0.1336], ["In", "2a", 0, 0.5049, 0], ["In", "2b", 0, 0.1136, 0.5], ["In", "4c", 0.2181, 0.2579, 0.4575], ["Br", "4c", 0.057, 0.9239, 0.3347], ["Br", "4c", 0.0658, 0.5099, 0.3483], ["Br", "4c", 0.1744, 0.3285, 0.0944], ["Br", "4c", 0.1854, 0.6708, 0.1149]], "relaxed_in": "r²SCAN+rVV10", "starting_structure": "a calculated one from the Alexandria database"}, "ground_state": {"method": "r²SCAN+rVV10", "program": "our DFT code", "energy_above_hull_meV_per_atom": 72, "magnetic_order": "none"}, "notes_on_the_results": {"notes": ["The remaining notes are on the crystal's structure and ground state.", "The crystal's relaxation began in space group P1 with 14 atoms in the primitive cell, and ended within 0.03 Å of the higher symmetry of space group C2."]}, "run_times": {"this_property": ["Our DFT code, r²SCAN+rVV10 single point with Bader charges (14 atoms, 96 k-points): 36 s on 16 vCPUs (Intel Xeon)."]}}